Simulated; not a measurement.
{"material": "Ti(0001) on Al-ended Ti₂AlN(0001) (211 MAX structure)", "family": "metal films on ceramics with which they would react", "design": {"metal": "Ti(0001)", "substrate": "Ti2AlN(0001):Al"}, "interface": "Ti(0001) on Al-ended Ti₂AlN(0001) (211 MAX structure)", "metal_structure": "hcp", "model": "A clean film on a clean face, at 0 K. It is strained to a common cell with at least six of its atoms to a layer, and never to a smaller one or a multiple of that, even where the two lattices match, so it usually meets the face at many different sites. The work of adhesion is the work to part them, or twice the metal's surface energy if that is less. The contact angle follows from it by the Young–Dupré equation.", "method": "r²SCAN+rVV10 with PAW at 450 eV, in the DFT code. The learned potential PET-MAD searched for the face's reconstruction and the film's placing, and DFT relaxed the lowest that it found, with the ceramic's lower half held and the film's outer layers rigid. There is no dipole correction. Each material's crystal and surface energy, and an insulator's band edges, were calculated once beforehand, and aren't among this design's timed runs.", "check_against_measurements": {"summary": "This method failed its check. On 45 pairs that would react, changes in the work of adhesion were 1.3 J/m² from those of liquid drops, mostly read at second hand, where 0.45 was allowed and predicting none gives 0.94. Under half of the large changes had the right sign. The drops' works were divided by 0.78, for temperature. A real drop lies on the products of its reaction, while this film lies on the unreacted crystal. The angle was not scored, and the height and any barrier are unchecked.", "properties": {}}, "warnings": ["This face's ending names its highest atoms, or an ionic crystal's highest cation, which needn't make up its whole outer plane."], "caution": "Some of these results are doubtful; see the notes after them.", "work_of_adhesion_J_per_m2": 4.05, "work_to_part_J_per_m2": 4.05, "work_to_part_before_sides_relax_J_per_m2": 4.65, "work_to_part_by_PET_MAD_J_per_m2": 3.66, "given_back_as_sides_relax_J_per_m2": {"film": 0.58, "ceramic": 0.02}, "contact_angle_degrees": 47, "metal_surface_energy_J_per_m2": 2.4, "ceramic_surface_energy_mean_of_both_faces_J_per_m2": 2.55, "first_layer_above_highest_ceramic_atom_angstrom": 2.25, "first_layer_to_nearest_ceramic_atom": {"Ti–Al": {"least_angstrom": 2.79, "mean_angstrom": 2.81, "film_atoms": 7, "film_atoms_near_the_least": 7, "near_means_within_angstrom": 0.35}, "Ti–Ti": {"least_angstrom": 4.43, "mean_angstrom": 4.51, "film_atoms": 7, "film_atoms_near_the_least": 7, "near_means_within_angstrom": 0.35}, "Ti–N": {"least_angstrom": 5.85, "mean_angstrom": 5.9, "film_atoms": 7, "film_atoms_near_the_least": 7, "near_means_within_angstrom": 0.35}}, "in_the_top_angstrom_of_a_cell_of_the_bare_face": "1 Al", "area_angstrom2": 53.5, "film_principal_strains": [0.0146, 0.0146], "angle_as_laid_between_film_shortest_in_plane_bond_and_face_shortest_repeat_degrees": 21.8, "k_mesh": [4, 4, 1], "crystals": ["Ti₂AlN is indexed in P63/mmc, with a = 2.971 Å, c = 13.601 Å, as DFT relaxed it. It started from the Materials Project's entry mp-4978, which PET-MAD relaxed first."], "structure_relaxed_by_PET_MAD": {"cell_angstrom": [[-1.485, 7.719, 0.0], [-5.942, -5.146, 0.0], [0.0, 0.0, 31.59]], "elements": ["Al", "Al", "Al", "Al", "Al", "Al", "Al", "Ti", "Ti", "Ti", "Ti", "Ti", "Ti", "Ti", "N", "N", "N", "N", "N", "N", "N", "Ti", "Ti", "Ti", "Ti", "Ti", "Ti", "Ti", "Al", "Al", "Al", "Al", "Al", "Al", "Al", "Ti", "Ti", "Ti", "Ti", "Ti", "Ti", "Ti", "N", "N", "N", "N", "N", "N", "N", "Ti", "Ti", "Ti", "Ti", "Ti", "Ti", "Ti", "Ti", "Ti", "Ti", "Ti", "Ti", "Ti", "Ti", "Ti", "Ti", "Ti", "Ti", "Ti", "Ti", "Ti", "Ti", "Ti", "Ti", "Ti", "Ti", "Ti", "Ti", "Ti", "Ti", "Ti", "Ti", "Ti", "Ti", "Ti"], "positions_angstrom": [[-5.928, -1.706, 16.844], [-4.459, 0.859, 16.847], [-2.954, 3.443, 16.824], [-5.944, 3.418, 16.845], [-2.973, -1.727, 16.824], [-1.5, 0.87, 16.843], [-1.503, 6.02, 16.825], [-4.456, -0.855, 14.596], [-2.973, 1.716, 14.596], [-1.483, 4.289, 14.597], [-4.458, 4.288, 14.597], [-1.487, -0.854, 14.596], [-5.942, -3.429, 14.598], [-5.942, 1.715, 14.597], [-5.943, 0.001, 13.434], [-4.458, 2.574, 13.434], [-2.972, 5.147, 13.436], [-4.458, -2.572, 13.435], [-2.972, 0.002, 13.433], [-1.487, 2.574, 13.435], [-5.944, -5.144, 13.435], [-5.943, -1.716, 12.271], [-4.458, 0.857, 12.27], [-2.972, 3.43, 12.271], [-5.944, 3.43, 12.271], [-2.972, -1.716, 12.271], [-1.487, 0.857, 12.271], [-1.487, 6.003, 12.271], [-4.456, -0.858, 10.035], [-2.971, 1.715, 10.035], [-1.485, 4.288, 10.035], [-4.456, 4.288, 10.035], [-1.485, -0.858, 10.035], [-5.942, -3.431, 10.035], [-5.942, 1.715, 10.035], [-5.944, -1.714, 7.791], [-4.458, 0.859, 7.791], [-2.973, 3.432, 7.791], [-5.944, 3.432, 7.791], [-2.973, -1.714, 7.791], [-1.487, 0.859, 7.791], [-1.487, 6.005, 7.791], [-5.944, 0.002, 6.629], [-4.459, 2.575, 6.629], [-2.973, 5.148, 6.629], [-4.459, -2.571, 6.629], [-2.973, 0.002, 6.629], [-1.488, 2.575, 6.629], [-0.002, 0.002, 6.629], [-4.458, -0.856, 5.5], [-2.973, 1.717, 5.5], [-1.487, 4.29, 5.5], [-4.458, 4.29, 5.5], [-1.487, -0.856, 5.5], [-5.944, -3.429, 5.5], [-5.944, 1.717, 5.5], [-3.065, 6.891, 19.094], [-5.83, 6.849, 19.111], [-4.427, 4.195, 19.098], [-8.833, 6.931, 19.096], [-7.426, 4.283, 19.04], [-4.496, 9.54, 19.107], [-6.006, 1.626, 19.11], [-4.246, 8.215, 21.402], [-7.111, 7.292, 21.406], [-4.681, 5.477, 21.415], [-3.903, 11.229, 21.402], [-7.432, 4.293, 21.546], [-4.994, 2.518, 21.407], [-1.836, 6.452, 21.406], [-2.556, 8.096, 23.776], [-5.315, 6.993, 23.776], [-2.981, 5.155, 23.776], [-8.074, 5.89, 23.776], [-5.739, 4.053, 23.776], [-4.89, 9.934, 23.776], [-6.164, 1.112, 23.776], [-4.254, 8.341, 26.09], [-7.013, 7.238, 26.09], [-4.678, 5.4, 26.09], [-3.83, 11.281, 26.09], [-7.437, 4.298, 26.09], [-5.103, 2.46, 26.09], [-1.92, 6.503, 26.09]]}, "structure_relaxed_by_DFT": {"cell_angstrom": [[-1.485, 7.719, 0.0], [-5.942, -5.146, 0.0], [0.0, 0.0, 31.59]], "elements": ["Al", "Al", "Al", "Al", "Al", "Al", "Al", "Ti", "Ti", "Ti", "Ti", "Ti", "Ti", "Ti", "N", "N", "N", "N", "N", "N", "N", "Ti", "Ti", "Ti", "Ti", "Ti", "Ti", "Ti", "Al", "Al", "Al", "Al", "Al", "Al", "Al", "Ti", "Ti", "Ti", "Ti", "Ti", "Ti", "Ti", "N", "N", "N", "N", "N", "N", "N", "Ti", "Ti", "Ti", "Ti", "Ti", "Ti", "Ti", "Ti", "Ti", "Ti", "Ti", "Ti", "Ti", "Ti", "Ti", "Ti", "Ti", "Ti", "Ti", "Ti", "Ti", "Ti", "Ti", "Ti", "Ti", "Ti", "Ti", "Ti", "Ti", "Ti", "Ti", "Ti", "Ti", "Ti", "Ti"], "positions_angstrom": [[-5.93, -1.685, 16.851], [-4.458, 0.858, 16.844], [-2.94, 3.448, 16.833], [-5.926, 3.404, 16.85], [-2.976, -1.749, 16.832], [-1.52, 0.857, 16.851], [-1.518, 6.025, 16.834], [-4.46, -0.861, 14.591], [-2.97, 1.716, 14.591], [-1.484, 4.289, 14.589], [-4.46, 4.285, 14.589], [-1.49, -0.855, 14.589], [-5.944, -3.43, 14.6], [-5.946, 1.718, 14.591], [-5.943, 0.002, 13.436], [-4.458, 2.572, 13.436], [-2.973, 5.147, 13.437], [-4.46, -2.574, 13.437], [-2.974, 0.001, 13.435], [-1.485, 2.573, 13.436], [-5.944, -5.143, 13.437], [-5.944, -1.714, 12.265], [-4.458, 0.859, 12.264], [-2.972, 3.432, 12.264], [-5.944, 3.433, 12.266], [-2.973, -1.714, 12.264], [-1.486, 0.859, 12.265], [-1.487, 6.006, 12.264], [-4.456, -0.858, 10.035], [-2.971, 1.715, 10.035], [-1.485, 4.288, 10.035], [-4.456, 4.288, 10.035], [-1.485, -0.858, 10.035], [-5.942, -3.431, 10.035], [-5.942, 1.715, 10.035], [-5.944, -1.714, 7.791], [-4.458, 0.859, 7.791], [-2.973, 3.432, 7.791], [-5.944, 3.432, 7.791], [-2.973, -1.714, 7.791], [-1.487, 0.859, 7.791], [-1.487, 6.005, 7.791], [-5.944, 0.002, 6.629], [-4.459, 2.575, 6.629], [-2.973, 5.148, 6.629], [-4.459, -2.571, 6.629], [-2.973, 0.002, 6.629], [-1.488, 2.575, 6.629], [-0.002, 0.002, 6.629], [-4.458, -0.856, 5.5], [-2.973, 1.717, 5.5], [-1.487, 4.29, 5.5], [-4.458, 4.29, 5.5], [-1.487, -0.856, 5.5], [-5.944, -3.429, 5.5], [-5.944, 1.717, 5.5], [-3.089, 6.876, 19.119], [-5.833, 6.866, 19.115], [-4.417, 4.188, 19.114], [-8.853, 6.955, 19.118], [-7.432, 4.289, 19.031], [-4.522, 9.533, 19.115], [-5.999, 1.617, 19.115], [-4.249, 8.232, 21.403], [-7.097, 7.288, 21.402], [-4.651, 5.512, 21.416], [-3.929, 11.235, 21.425], [-7.428, 4.295, 21.546], [-5.007, 2.508, 21.401], [-1.823, 6.428, 21.421], [-2.55, 8.092, 23.747], [-5.309, 6.99, 23.747], [-2.975, 5.152, 23.747], [-8.068, 5.887, 23.747], [-5.734, 4.049, 23.747], [-4.885, 9.93, 23.747], [-6.158, 1.109, 23.747], [-4.248, 8.337, 26.06], [-7.007, 7.235, 26.06], [-4.672, 5.397, 26.06], [-3.824, 11.278, 26.06], [-7.431, 4.294, 26.06], [-5.097, 2.456, 26.06], [-1.914, 6.5, 26.06]]}, "notes_on_the_results": {"warnings": ["The first layer's atoms have moved sideways against one another by 1.0 Å in rms, so that layer has turned or rearranged under the rest of the film, and the results are for that structure. In PET-MAD this placing takes 3.66 J/m² to part, against a median of 3.43 for all 16.", "Relaxed from where they part, the two sides would give 4.53 J/m². The work to part is less, since a side lies lower when it's relaxed as it was first made.", "By PET-MAD's energies of known phases, these two would react, by 0.07 eV an atom. This is their contact before any new phase has grown."]}, "run_times": ["search of a film's placings with PET-MAD (84 atoms): 92 s on 16 vCPUs (AMD EPYC).", "r²SCAN+rVV10 relaxation of a slab, 5 runs (28 to 84 atoms): 30 to 571 s each on 16 vCPUs (Intel Xeon)."]}